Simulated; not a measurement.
{"material": "amorphous Nb₀.₈Ba₀.₂O₁.₆N₀.₄ on 4H-SiC", "family": "amorphous insulators on GaN and silicon carbide", "design": {"channel": "4H-SiC", "host": "Nb", "guest": "Ba", "share": 0.2, "nitrogen": 0.2}, "what": "one cell of amorphous Nb₀.₈Ba₀.₂O₁.₆N₀.₄", "formula": "Ba7Nb28N14O56", "method": "Quenched from the melt with the learned potential PET-MAD, which also gave the vibrations, and relaxed with its cell in r²SCAN (our DFT code). The gap with vibrations is from one snapshot, so its difference from the gap at rest is noisy. A gap is at Γ. It passes over one filled level for every 20 anions, and up to as many empty ones that are spread over fewer than ten atoms. The optical permittivity is from r²SCAN in VASP.", "check_against_measurements": {"summary": "Barriers for holes were compared with 18 photoemission values from three groups, mostly of simple oxides on GaN. A change of insulator within one group's values was 0.63 eV off, against 1.03 eV for predicting no change, but among the metal oxides alone it was hardly better than predicting no change. Barriers for electrons failed the same check (1.6 eV off, no better than no change), and oxynitrides, the interface's own dipole and the other properties are unchecked.", "properties": {"barrier for holes": {"bar": "missed, with an error in a change of 0.63 eV, where 0.5 was allowed and predicting no change gives 1.03", "least_change_taken_as_resolved": "0.65 eV"}}, "failed": {"barrier for electrons": "an error in a change of 1.63 eV, against a bar of 0.50 and 1.60 for predicting no change"}}, "known_limit": "Against 12 measured cases on GaN and SiC, ten of this method's conduction edges were within about 0.8 eV, as often high as low. MgO's was about 3 eV too low, and that of an oxide of Al and Ti 1.5 eV too high. So a change in the barrier for electrons between insulators was no better than predicting none.", "caveats": ["By our own rule, a cell is partly crystallised if its cations' strongest Bragg peak is over half a perfect crystal's. Glassy ones have 0.15 to 0.4 of it, and some lie between.", "The hybrid's gaps of these glasses can miss those of real films by about 2 eV either way. Silica's is 9.9 eV against a measured 8.9 (Afanas'ev and Stesmans, 2000), and MgO's barriers on GaN are 2.3 eV for holes and 0.1 for electrons, against a measured 1.2 and 2.8 (Supardan and colleagues, 2019)."], "quench_ps": 14.7, "partly_crystallised": false, "gap_ev": {"r2scan": 2.82, "hse06": 3.659, "dielectric_dependent_pbe0": 4.223, "dielectric_dependent_pbe0_with_vibrations": 4.118}, "cations": {"Ba": {"anions_around": 6.714, "median_bond_angstrom": 2.768}, "Nb": {"anions_around": 5.393, "median_bond_angstrom": 1.979}}, "largest_force_left_ev_angstrom": 0.057, "structure_from_learned_potential": {"lattice_angstrom": [[12.162, 0.0, 0.0], [0.0, 12.162, 0.0], [0.0, 0.0, 12.162]], "sites_fractional": [["O", 0.4384, 0.4883, 0.3324], ["O", 0.7233, 0.9144, 0.6087], ["O", 0.5421, 0.3325, 0.4063], ["O", 0.9807, 0.5845, 0.1793], ["N", 0.4312, 0.1721, 0.4127], ["O", 0.1767, 0.853, 0.1292], ["O", 0.2373, 0.6902, 0.3062], ["Nb", 0.3681, 0.1339, 0.6919], ["Nb", 0.7633, 0.6891, 0.3273], ["O", 0.3267, 0.4314, 0.5074], ["Nb", 0.842, 0.3232, 0.5193], ["O", 0.1289, 0.0559, 0.0996], ["N", 0.8966, 0.9851, 0.0066], ["Nb", 0.0553, 0.0951, 0.2658], ["Nb", 0.5865, 0.4594, 0.3035], ["O", 0.6195, 0.7496, 0.3866], ["Nb", 0.6855, 0.7903, 0.5346], ["O", 0.1701, 0.6476, 0.0637], ["O", 0.8058, 0.7584, 0.2036], ["O", 0.6853, 0.3506, 0.2475], ["Nb", 0.9667, 0.4639, 0.2852], ["Nb", 0.3882, 0.9114, 0.5754], ["Nb", 0.9411, 0.0549, 0.8602], ["O", 0.5199, 0.5518, 0.938], ["N", 0.8162, 0.7776, 0.4478], ["N", 0.5619, 0.4865, 0.7075], ["Nb", 0.7407, 0.7897, 0.0391], ["O", 0.678, 0.1236, 0.1965], ["O", 0.7988, 0.1134, 0.8744], ["N", 0.2467, 0.432, 0.0396], ["Ba", 0.483, 0.2417, 0.0583], ["O", 0.0932, 0.2299, 0.2081], ["O", 0.2398, 0.2246, 0.036], ["O", 0.9021, 0.1384, 0.2886], ["Nb", 0.1964, 0.532, 0.9423], ["N", 0.3391, 0.3182, 0.2331], ["Ba", 0.6298, 0.9842, 0.782], ["N", 0.1435, 0.3393, 0.616], ["O", 0.6426, 0.5184, 0.4535], ["Ba", 0.5601, 0.9442, 0.2737], ["N", 0.973, 0.3728, 0.433], ["O", 0.5783, 0.2797, 0.851], ["O", 0.0459, 0.1791, 0.8815], ["Nb", 0.2962, 0.9851, 0.1454], ["Nb", 0.5873, 0.1911, 0.4854], ["Nb", 0.2069, 0.3421, 0.1634], ["Ba", 0.8815, 0.0106, 0.5103], ["O", 0.2874, 0.8117, 0.6138], ["O", 0.9959, 0.9539, 0.2189], ["O", 0.8254, 0.4509, 0.6255], ["Nb", 0.1836, 0.1175, 0.9465], ["O", 0.7172, 0.9296, 0.1152], ["Nb", 0.4482, 0.6005, 0.798], ["Nb", 0.7467, 0.0698, 0.0402], ["O", 0.516, 0.8284, 0.5599], ["O", 0.4183, 0.9822, 0.7265], ["O", 0.8182, 0.209, 0.0797], ["O", 0.486, 0.7373, 0.778], ["N", 0.9352, 0.2257, 0.585], ["O", 0.7342, 0.8472, 0.905], ["O", 0.8964, 0.3611, 0.2096], ["O", 0.937, 0.9929, 0.7278], ["Nb", 0.3739, 0.3328, 0.386], ["Ba", 0.9963, 0.3716, 0.7816], ["O", 0.5313, 0.4424, 0.1404], ["O", 0.3941, 0.637, 0.1273], ["O", 0.3508, 0.5612, 0.6771], ["O", 0.0935, 0.9744, 0.9135], ["O", 0.8509, 0.5564, 0.3478], ["O", 0.414, 0.0708, 0.1749], ["Ba", 0.2698, 0.8443, 0.8368], ["Nb", 0.0788, 0.2684, 0.4957], ["N", 0.5258, 0.1658, 0.6358], ["O", 0.3139, 0.6327, 0.8824], ["O", 0.0706, 0.1052, 0.4241], ["O", 0.6965, 0.6616, 0.6274], ["O", 0.6121, 0.0799, 0.9791], ["O", 0.6324, 0.0566, 0.4462], ["Nb", 0.9806, 0.6337, 0.0352], ["O", 0.1229, 0.4413, 0.2558], ["N", 0.034, 0.5309, 0.9336], ["Nb", 0.2621, 0.7257, 0.1683], ["O", 0.751, 0.2362, 0.4208], ["Nb", 0.5462, 0.3178, 0.7159], ["O", 0.6648, 0.3231, 0.5933], ["O", 0.3696, 0.9448, 0.4253], ["O", 0.2697, 0.1311, 0.8175], ["O", 0.2025, 0.4526, 0.799], ["O", 0.8286, 0.6564, 0.0072], ["Nb", 0.5292, 0.5867, 0.0878], ["Nb", 0.2926, 0.1029, 0.4188], ["Nb", 0.2783, 0.4127, 0.6617], ["Nb", 0.6786, 0.5093, 0.604], ["O", 0.2194, 0.0385, 0.2841], ["Ba", 0.38, 0.6441, 0.4667], ["O", 0.6353, 0.5943, 0.2341], ["O", 0.301, 0.0025, 0.9884], ["N", 0.3801, 0.3058, 0.7139], ["O", 0.3739, 0.852, 0.177], ["O", 0.0105, 0.7835, 0.003], ["Nb", 0.785, 0.2294, 0.2314], ["O", 0.6027, 0.729, 0.0624], ["Nb", 0.0283, 0.9258, 0.0657], ["N", 0.2301, 0.2503, 0.4217], ["N", 0.2875, 0.0728, 0.5799]]}, "structure_after_r2scan": {"lattice_angstrom": [[11.801, 0.112, 0.036], [0.112, 12.637, -0.199], [0.036, -0.199, 11.972]], "sites_fractional": [["O", 0.4365, 0.4922, 0.3396], ["O", 0.7029, 0.9091, 0.5847], ["O", 0.5371, 0.3383, 0.4159], ["O", 0.963, 0.5399, 0.1586], ["N", 0.4298, 0.1796, 0.4318], ["O", 0.19, 0.8545, 0.0795], ["O", 0.2222, 0.721, 0.3003], ["Nb", 0.3772, 0.1373, 0.6826], ["Nb", 0.775, 0.6784, 0.3228], ["O", 0.3084, 0.437, 0.5064], ["Nb", 0.8384, 0.3232, 0.5279], ["O", 0.1372, 0.0584, 0.0966], ["N", 0.9017, 0.9895, 0.985], ["Nb", 0.0573, 0.1012, 0.2608], ["Nb", 0.5816, 0.452, 0.3018], ["O", 0.6263, 0.7434, 0.3729], ["Nb", 0.6818, 0.7773, 0.5263], ["O", 0.1521, 0.6513, 0.0742], ["O", 0.8273, 0.7437, 0.2034], ["O", 0.6481, 0.3229, 0.2325], ["Nb", 0.9641, 0.4518, 0.2896], ["Nb", 0.3895, 0.9071, 0.5672], ["Nb", 0.9492, 0.0607, 0.8464], ["O", 0.5305, 0.5719, 0.9406], ["N", 0.8233, 0.762, 0.4523], ["N", 0.5571, 0.4859, 0.71], ["Nb", 0.7481, 0.7905, 0.0366], ["O", 0.6804, 0.1102, 0.1972], ["O", 0.8115, 0.1308, 0.8714], ["N", 0.2308, 0.4362, 0.0507], ["Ba", 0.4997, 0.2423, 0.0677], ["O", 0.0877, 0.2328, 0.2076], ["O", 0.243, 0.2269, 0.037], ["O", 0.9004, 0.1327, 0.2946], ["Nb", 0.1929, 0.5363, 0.9485], ["N", 0.3483, 0.3206, 0.2345], ["Ba", 0.654, 0.9981, 0.7722], ["N", 0.1365, 0.3377, 0.6289], ["O", 0.6558, 0.5079, 0.4507], ["Ba", 0.5697, 0.937, 0.2722], ["N", 0.9726, 0.3623, 0.4395], ["O", 0.5756, 0.297, 0.8634], ["O", 0.0624, 0.176, 0.8697], ["Nb", 0.3024, 0.9882, 0.1431], ["Nb", 0.5882, 0.1977, 0.4894], ["Nb", 0.2082, 0.3401, 0.1669], ["Ba", 0.8794, 0.9999, 0.497], ["O", 0.2726, 0.8266, 0.6058], ["O", 1.0, 0.9609, 0.207], ["O", 0.8273, 0.4518, 0.6352], ["Nb", 0.1976, 0.1176, 0.9444], ["O", 0.7409, 0.9265, 0.1161], ["Nb", 0.4451, 0.6008, 0.7977], ["Nb", 0.7576, 0.0671, 0.0416], ["O", 0.4982, 0.8022, 0.5399], ["O", 0.4343, 0.9841, 0.7036], ["O", 0.8232, 0.2014, 0.0866], ["O", 0.4721, 0.7326, 0.7695], ["N", 0.928, 0.2243, 0.5923], ["O", 0.718, 0.8377, 0.9027], ["O", 0.8736, 0.3523, 0.2293], ["O", 0.9221, 0.9932, 0.715], ["Nb", 0.3676, 0.3339, 0.3928], ["Ba", 0.9888, 0.3676, 0.797], ["O", 0.5257, 0.457, 0.1375], ["O", 0.3957, 0.6459, 0.1347], ["O", 0.3366, 0.5608, 0.6833], ["O", 0.1026, 0.9778, 0.9029], ["O", 0.8723, 0.5567, 0.3616], ["O", 0.4219, 0.0688, 0.1749], ["Ba", 0.2793, 0.8448, 0.8387], ["Nb", 0.076, 0.2616, 0.5047], ["N", 0.5442, 0.1696, 0.6483], ["O", 0.3111, 0.6334, 0.8952], ["O", 0.0752, 0.1064, 0.4248], ["O", 0.688, 0.6582, 0.6283], ["O", 0.6213, 0.0741, 0.9761], ["O", 0.6435, 0.0704, 0.4434], ["Nb", 0.9677, 0.6312, 0.04], ["O", 0.1252, 0.4359, 0.2711], ["N", 0.0291, 0.5482, 0.9227], ["Nb", 0.2608, 0.7344, 0.16], ["O", 0.7483, 0.2473, 0.415], ["Nb", 0.5479, 0.3232, 0.7226], ["O", 0.6675, 0.3258, 0.5977], ["O", 0.3813, 0.9616, 0.4219], ["O", 0.3006, 0.1358, 0.8215], ["O", 0.2071, 0.447, 0.8131], ["O", 0.8145, 0.6469, 0.9985], ["Nb", 0.5399, 0.5964, 0.0934], ["Nb", 0.2885, 0.1056, 0.4269], ["Nb", 0.2719, 0.4108, 0.6657], ["Nb", 0.6794, 0.5118, 0.6062], ["O", 0.2208, 0.039, 0.2847], ["Ba", 0.3438, 0.6414, 0.4729], ["O", 0.6545, 0.5766, 0.237], ["O", 0.3155, 0.0082, 0.9828], ["N", 0.3808, 0.3046, 0.7004], ["O", 0.3719, 0.8581, 0.1817], ["O", 0.9715, 0.7886, 0.0311], ["Nb", 0.7747, 0.2225, 0.2399], ["O", 0.6101, 0.7379, 0.0915], ["Nb", 0.032, 0.9261, 0.0551], ["N", 0.2252, 0.2518, 0.4188], ["N", 0.2693, 0.0796, 0.5838]]}, "run_times": ["r²SCAN and HSE06 on the channel's crystal in our DFT code (8 atoms): 8 s on 16 vCPUs (Intel Xeon).", "melt, quench and vibrations of the glass with PET-MAD, 6 runs (105 atoms): 2,653 to 2,904 s each on 4 vCPUs (AMD EPYC).", "r²SCAN relaxation of the glass in our DFT code, 6 runs (105 atoms): 193 to 1,558 s each on 16 vCPUs (AMD EPYC, Intel Xeon).", "levels of the glass in our DFT code, once with HSE06 and twice with dielectric-dependent PBE0, 6 runs (105 atoms): 345 to 548 s each on 16 vCPUs (AMD EPYC, Intel Xeon).", "melt and quench of the insulator on the channel with PET-MAD, 10 runs (269 atoms): 1,257 to 3,657 s each on 16 vCPUs (AMD EPYC).", "r²SCAN relaxation of the stack in our DFT code, 10 runs (365 atoms): 200 to 943 s each on 16 vCPUs (AMD EPYC, Intel Xeon)."]}